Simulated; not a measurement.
{"formula": "C5H3N3O2", "space_group": "P2_1/c", "property": "relaxed structure and formation energy", "method": {"name": "r²SCAN+rVV10", "program": "dft", "known_error": "On molecular and organic crystals with hydrogen in our tests, none with a Hubbard U, it put 14 formation energies 0.1 eV per atom below their measured enthalpies, and made volumes 5% too small, on average. Its competing phases and elements may have used any of our builds. Put on one zero, their energies agreed within 0.13 meV per atom in nine of ten, but about one magnetic run in fifty ended in another state."}, "notes": ["The hull is built from a list of measured and predicted phases of these elements, in the same method. Most of those were relaxed by a learned potential and then loosely by DFT, which in a few left the potential's cell as it was.", "The formation energy leaves out zero-point energy, which matters with so much hydrogen, and in our tests those of compounds rich in N–H bonds lay 0.06 to 0.19 eV per atom below their measured enthalpies.", "The cohesive energy is relative to free atoms, and not to free molecules.", "An organic compound can lie far above the hull and still keep, since its bonds change only over high barriers.", "The groups are judged by their atoms' distances, and leave out bonds to metals.", "A label such as C1 counts that element's sites, in the structure's order.", "The formation energy is relative to graphite, H₂ molecules, O₂ molecules and N₂ molecules.", "Our list of phases has no other structure of this formula, so none was compared.", "In a crystal of molecules, the gap in r²SCAN+rVV10 was typically 35 to 45% narrower than by G₀W₀ in our tests."], "values": {"formation_energy_eV_per_atom": -0.315, "energy_above_hull_meV_per_atom": 173, "cohesive_energy_eV_per_atom": 5.36, "band_gap_eV": 3.27, "gap_is_direct": true, "least_direct_gap_eV": 3.27, "density_g_per_cm3": 1.76, "volume_Å3_per_atom": 9.97, "magnetic_order": "none", "covalent_groups_of_non_metals_per_formula_unit": {"C5H3N3O2": 1}, "dimensions_of_bonding": 0, "is_polar": false, "nearest_neighbours_Å": {"H–N": 1.03, "C–H": 1.08, "C–N": 1.16, "C–O": 1.22, "C–C": 1.37}, "neighbours": {"C1": "1 N at 1.16 Å and 1 C at 1.41 Å (N–C–C 178°)", "C2": "3 C (1 at 1.37, 1 at 1.41 and 1 at 1.45 Å)", "C3": "1 H at 1.08 Å, 1 N at 1.34 Å and 1 C at 1.37 Å (N–C–C 121°)", "C4": "1 O at 1.23 Å, 1 N at 1.38 Å and 1 C at 1.45 Å", "C5": "1 O at 1.22 Å and 2 N at 1.37 and 1.38 Å", "H1": "1 C at 1.08 Å", "H2 and H3": "1 N at 1.03 Å, facing 1 O at 1.79 to 1.83 Å (N–H···O 142 to 164°)", "O1 and O2": "1 C at 1.22 to 1.23 Å", "N1": "1 C at 1.16 Å", "N2 and N3": "1 H at 1.03 Å and 2 C at 1.34 to 1.38 Å (C–N–C 123 to 126°)"}, "lowest_mixture_of_other_formulas": [{"formula": "NH4HCO3", "space_group": "Pccn", "share_of_atoms": 0.385, "formation_energy_eV_per_atom": -0.965, "structure_is_from": "the Materials Project"}, {"formula": "C", "share_of_atoms": 0.308}, {"formula": "N2", "space_group": "P4_2/mnm", "share_of_atoms": 0.154, "formation_energy_eV_per_atom": -0.047, "structure_is_from": "the Materials Project"}, {"formula": "C3H3O3N3", "space_group": "C2/c", "share_of_atoms": 0.154, "formation_energy_eV_per_atom": -0.711, "structure_is_from": "the Materials Project"}], "energy_above_that_mixture_meV_per_atom": 173}, "measured": ["Measured at 150 K: a = 9.010 Å, b = 6.603 Å, c = 11.920 Å and β = 130.32° (Barnett et al., New Journal of Chemistry, 2008; COD 7052010). The relaxed volume is 4.1% smaller. In the measured cell, the relaxed fractional coordinates put every atom but H within 0.04 Å of its measured place, and every H within 0.19 Å. A measured place of H is often rough, above all where it was found with X-rays, which hardly see H and put it too near the atom that it is bonded to. One C atom's nearest N in the measured crystal lies at 1.13 Å, and in the relaxed one those two lie 1.16 Å apart. Either the calculation or the measurement may be at fault, since published coordinates are often much less sure than the cell.", "Measured: volume 10.40 Å³/atom (150 K, diffraction)."], "structure": {"cell": {"a": 8.902, "b": 6.569, "c": 11.853, "beta": 131.56}, "sites": [["C", "4e", 0.1406, 0.0404, 0.2449], ["C", "4e", 0.2104, 0.5328, 0.6749], ["C", "4e", 0.2101, 0.7358, 0.6485], ["C", "4e", 0.2791, 0.1136, 0.126], ["C", "4e", 0.3557, 0.6744, 0.5395], ["H", "4e", 0.1554, 0.6497, 0.1793], ["H", "4e", 0.2774, 0.5446, 0.0663], ["H", "4e", 0.4082, 0.1239, 0.031], ["O", "4e", 0.2803, 0.2011, 0.6413], ["O", "4e", 0.4275, 0.741, 0.488], ["N", "4e", 0.081, 0.1059, 0.2994], ["N", "4e", 0.2757, 0.6984, 0.0806], ["N", "4e", 0.3473, 0.0288, 0.0608]], "relaxed_in": "r²SCAN+rVV10", "before_relaxation": {"source": "a measured one from the Crystallography Open Database", "space_group": "P2_1/c", "cell": {"a": 9.01, "b": 6.603, "c": 11.92, "beta": 130.32}, "sites": [["C", "4e", 0.138, 0.0435, 0.243], ["C", "4e", 0.2098, 0.5316, 0.6731], ["C", "4e", 0.2102, 0.7321, 0.6483], ["C", "4e", 0.2804, 0.114, 0.126], ["C", "4e", 0.3565, 0.6739, 0.5403], ["H", "4e", 0.1629, 0.669, 0.1765], ["H", "4e", 0.2788, 0.571, 0.0667], ["H", "4e", 0.3961, 0.106, 0.0351], ["O", "4e", 0.2819, 0.2025, 0.6409], ["O", "4e", 0.4264, 0.7396, 0.488], ["N", "4e", 0.0789, 0.1048, 0.2961], ["N", "4e", 0.2782, 0.7007, 0.082], ["N", "4e", 0.3494, 0.0287, 0.0621]]}}, "notes_on_the_results": {"notes": ["DFT reaches this structure both by itself and after a learned potential has taken the relaxation's first steps. No distortion of lower symmetry was looked for, except any that an order of spins or orbitals brings, so the crystal may be unstable against one.", "The strongest bonds, judged by their lengths, form separate C₅H₃O₂N₃ groups, and the shortest contact between those is H–O at 1.79 Å. Between atoms other than H it is O–N at 2.71 Å.", "The relaxed crystal is itself among the listed phases, and the Materials Project or the COD lists a sample in its space group.", "No moments survive from a start with parallel spins.", "The band gap is direct, at the zone-boundary point k = (0.5, 0, 0). Here k is in the reciprocal axes of the conventional cell."]}, "run_times": {"relaxation_and_ground_state": ["The learned potential PET-MAD, first guess at the structure, which DFT may not use (52 atoms): 26 s on 4 vCPUs (AMD EPYC).", "r²SCAN+rVV10 single point, 2 runs (52 atoms, spin-polarised): 10 s (18 k-points) and 12 s (16 k-points) on 16 vCPUs (AMD EPYC).", "r²SCAN+rVV10 relaxation, 3 runs (52 atoms): from 17 s (12 k-points, 10 steps) to 27 s (18 k-points, 12 steps) on 16 vCPUs (AMD EPYC), summing to 67 s.", "r²SCAN+rVV10 single point with band energies, 2 runs (52 atoms, 16 k-points): 10 s (bands at 22 k-points) and 20 s (bands at 73 k-points) on 16 vCPUs (AMD EPYC).", "Together these used 33 vCPU-minutes."]}}